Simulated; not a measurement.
{"formula": "SiP2", "space_group": "Pa-3", "property": "relaxed structure and ground state", "method": {"name": "BEEF-vdW", "program": "VASP 6.6.1", "in_general": "The crystal is relaxed with density functional theory in VASP, a plane-wave PAW code, using BEEF-vdW, a nonlocal van der Waals functional that was trained on molecules, solids and surfaces, with spin. DFT starts from a learned potential's guess (PET-MAD or PET-OMat) where that lies near the starting structure, and from the starting structure too where the guess goes far. A few collinear magnetic orders are tried wherever a moment survives, and the relaxation keeps the starting symmetry unless such an order lowers it. All this is at 0 K, for perfectly ordered crystals, without zero-point energy, spin–orbit coupling or a Hubbard U. VASP gives the energies, forces and stresses, and our own optimiser moves the atoms and the cell, with the stress corrected for the finite cutoff."}, "structure": {"cell": {"a": 5.737}, "sites": [["Si", "4a", 0, 0, 0], ["P", "8c", 0.3912, 0.3912, 0.3912]], "relaxed_in": "BEEF-vdW", "starting_structure": "a measured one from the Crystallography Open Database", "before_relaxation": {"space_group": "Pa-3", "cell": {"a": 5.691}, "sites": [["Si", "4a", 0, 0, 0], ["P", "8c", 0.3906, 0.3906, 0.3906]]}}, "values": {"volume_Å3_per_atom": 15.74, "density_g_per_cm3": 3.17, "formation_energy_eV_per_atom": -0.103, "band_gap_eV": 0.0, "magnetic_order": "none"}, "measured": ["Measured at an unlisted temperature: a = 5.691 Å (Zeitschrift für Kristallographie 167, 1, 1984; COD 8104412). The relaxed volume is 2.4% larger. In the measured cell, the relaxed fractional coordinates put every atom within 0.01 Å of its measured place."], "notes_on_the_results": {"notes": ["Relaxed SiP₂: space group Pa-3, 12 atoms in the primitive cell, 15.74 Å³ per atom, 3.17 g/cm³", "Neighbours: Si has 6 P at 2.41 Å [SiP₆ octahedron, angles 86 to 94°]. P has 1 P at 2.16 Å and 3 Si at 2.41 Å.", "Formation energy: −0.103 eV per atom, from Si (space group Fd-3m) and black P (space group Cmce; measured enthalpies start from red P or else from white P, which lies higher).", "Magnetism: no moments survive from a start with parallel spins.", "Band gap (BEEF-vdW): none, as the valence and conduction bands overlap, by at least 0.63 eV. The density of states at the Fermi level, averaged over about 0.1 eV, is 0.13 per eV per atom."]}, "run_times": {"this_calculation": ["VASP, BEEF-vdW single point, 2 runs (12 atoms): 14 s (32 k-points, spin-polarised, light settings) and 31 s (250 k-points) on 16 vCPUs.", "The learned potential PET-OMat, finite-difference Hessian to precondition DFT's relaxation (12 atoms): 11 s on 4 vCPUs (AMD EPYC).", "VASP, BEEF-vdW relaxation (12 atoms, 5×5×5 k-mesh, 4 steps): 72 s on 16 vCPUs (AMD EPYC).", "VASP, BEEF-vdW single point with band energies (12 atoms, 250 k-points, bands at 193 k-points): 68 s on 16 vCPUs (AMD EPYC).", "Together these used 50 vCPU-minutes."]}}